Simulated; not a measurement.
{"formula": "Y6Mg2C", "space_group": "C2/m", "property": "optical response and colour of a metal", "method": {"name": "r²SCAN", "program": "dft", "known_error": "In our tests on 21 metals, its reflectance near 633 nm missed the measured one by 4 percentage points in the median, but by 19 to 28 in copper, TiN and AuAl₂, and in an earlier test by 38 in VN."}, "notes": ["The spectrum is that of independent particles, without local fields or spin–orbit coupling. The free electrons' damping isn't calculated, but taken as 0.1 eV. The transitions between bands are smeared by 0.1 eV, and their lifetimes, which would smooth peaks and dips, are left out.", "A reflectance is a flat surface's at normal incidence, and the colour is that of its mirror reflection in daylight. They and ε are means over polarisations. The film is free-standing and has that mean ε, and the sunlight is AM1.5G. The sphere is far smaller than the wavelength, and a value for a range is a mean over photon energy. The dip is the lowest clear local minimum from 390 to 750 nm, and its place is only rough.", "The lowest plasmon is taken as the first energy at which ε₁ rises through zero with an ε₂ under 2, or under 5 if that zero is sharp. The strongest peak of energy loss can lie far higher. Over 8 eV ε₁ often grazes zero, so the plasmon can be many eV wide, and another zero could have counted. Its energy hasn't been tested against measurement."], "structure": {"cell": {"a": 12.21, "b": 7.086, "c": 7.066, "beta": 125.31}, "sites": [["Y", "4i", 0.2433, 0, 0.2866], ["Y", "8j", 0.0216, 0.2434, 0.7788], ["Mg", "4i", 0.2506, 0, 0.7517], ["C", "2a", 0, 0, 0]], "relaxed_in": "r²SCAN", "starting_structure": "a calculated one from the Alexandria database"}, "values": {"unscreened_plasma_energy_of_free_electrons_eV": 1.16, "least_unscreened_plasma_energy_over_polarisations_eV": 0.88, "polarisation_of_plasmon_and_onset": "in the direction in which the crystal conducts best", "lowest_plasmon_eV": 11.35, "interband_onset_eV": null, "reflectance_percent": {"450 nm": 36, "550 nm": 47, "633 nm": 48, "650 nm": 48}, "permittivity_at_633_nm": {"ε1": -0.67, "ε2": 13}, "dip_in_reflectance": {"wavelength_nm": 460, "reflectance_percent": 36}, "interband_ε2": {"0.5 eV": 54, "0.75 eV": 40, "1 eV": 27, "1.25 eV": 28, "1.5 eV": 21, "2 eV": 13, "3 eV": 11, "5 eV": 3.8}, "plasmonic_quality_−ε1/ε2_at_633_nm": 0.05, "colour_CIELAB": {"L*": 74, "a*": -2, "b*": 9, "C*": 9}, "sunlight_absorbed_by_an_opaque_piece_percent": 48, "daylight_through_a_10_nm_film_percent": 36, "width_of_hyperbolic_range_eV": 0.0, "absorption_of_a_small_sphere_in_water_um2_per_um3": {"400 to 700 nm": 22, "700 to 1350 nm": 6.7}, "mean_interband_ε2_from_800_to_2500_nm": 33}, "ground_state": {"method": "r²SCAN", "program": "dft", "energy_above_hull_meV_per_atom": 8, "magnetic_order": "none"}, "notes_on_the_results": {"notes": ["The free electrons' plasma energy is 1.16 eV (1.4 at 7° from c, 1.1 along b and 0.9 nearly perpendicular to the bc plane). The plasmon is given for light polarised in the direction in which the crystal conducts best. That polarisation's ε₁ first rises through zero at 0.12 eV, but with an ε₂ of 149 that is too damped to count as a plasmon. The lowest zero that is sharp, or has little loss, is the plasmon at 11.35 eV.", "Up to 8 eV, the mean ε₂ of the transitions between bands has local peaks of 11 at 3.0 eV and 5.9 at 5.8 eV. For light polarised in the direction in which the crystal conducts best, the ε₂ of the transitions between bands is already over 1 at 0.3 eV, the lowest energy that is looked at, so no onset is given. A clear window, in which it stays under 1 just above the plasmon, is looked for only where the plasmon lies under 5 eV.", "At 633 nm, by axis, ε is −1.2 + 15i at 15° from a, −0.96 + 11i along b and 0.14 + 14i at 50° from c. Depending on the polarisation, the reflectance runs from 46 to 51%, a contrast of 5 points.", "Between 0.5 and 5 eV, a small sphere of it in water absorbs with its most prominent peak at 4.44 eV, where its cross-section for each volume is 105 μm² per μm³ and ε is −2.2 + 3.3i for the polarisation that absorbs most. The sphere's plasmon needs ε₁ near −3.5 and a small ε₂.", "From 1.75 eV to 2.02 eV, ε₁ is negative for one polarisation and positive for another, and that is the widest of several such stretches. But to count as hyperbolic it has to be larger in size than ε₂ in both, and no such range is 0.05 eV wide. Within that stretch it comes nearest at 1.84 eV, where ε is −2.4 + 12i along b and 0.77 + 15i at 25° from a."]}, "run_times": {"this_property": ["r²SCAN single point with independent-particle optics (9 atoms, 6×6×6 k-mesh, 99 empty bands, k·p interpolation between the k-points): 59 min on 4 vCPUs (AMD EPYC)."]}}